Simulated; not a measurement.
{"formula": "YGa2", "space_group": "I4_1/amd", "property": "electric field gradients and quadrupole couplings", "method": {"name": "r²SCAN", "program": "dft", "known_error": "In our tests on 74 crystals, 83 quadrupole couplings of various elements lay typically 10% from the measured ones, and within 25% four times in five, though small ones can be far off."}, "notes": ["The gradients are for atoms at rest. Vzz is the tensor's principal value of largest size. A coupling is the size of eQVzz/h, for the isotope's tabulated quadrupole moment Q (Stone, IAEA, INDC(NDS)-0833, 2021)."], "caution": "Some of these results are doubtful; see the notes after them.", "values": {"sites": {"Y": {"Vzz_1e21_V_per_m2": -0.06, "asymmetry": 0.0}, "Ga": {"Vzz_1e21_V_per_m2": 1.08, "asymmetry": 0.1, "Vzz_axis": "at right angles to c", "isotope": "69Ga", "quadrupole_coupling_size_MHz": 4.48, "highest_NQR_line_MHz": 2.24}}}, "structure": {"origin_choice": 2, "cell": {"a": 4.147, "c": 14.554}, "sites": [["Y", "4a", 0, 0.75, 0.125], ["Ga", "8e", 0, 0.25, 0.2923]], "relaxed_in": "r²SCAN", "starting_structure": "a calculated one from the Alexandria database"}, "ground_state": {"method": "r²SCAN", "program": "dft", "energy_above_hull_meV_per_atom": 14, "magnetic_order": "none"}, "notes_on_the_results": {"notes": ["Among the atoms of Ga, Vzz lies along 2 different directions.", "By Löwdin's projections, Ga's p orbital along the axis of Vzz holds 0.88 electrons, and the two across it 0.79 each on average. These counts move charge from anions to cations, so they compare only between sites with like neighbours, and to about 0.03 electron. In our tests an imbalance of under 0.2 electron followed the gradient poorly.", "At Y, a coarser mesh of k-points may change the gradient by up to a quarter, or by 0.04 × 10²¹ V/m² where it is small.", "The remaining notes are on the crystal's structure and ground state.", "The crystal lies 14 meV per atom above another structure of this formula, a measured one (COD 1523117) in space group P6/mmm."]}, "run_times": {"this_property": ["r²SCAN single point with electric field gradients (6 atoms, 3,200 k-points): 9 s on 16 vCPUs (AMD EPYC).", "r²SCAN single point with electric field gradients (6 atoms, 1,728 k-points): 19 s on 4 vCPUs (AMD EPYC).", "r²SCAN single point (6 atoms, 800 k-points): 16 s on 4 vCPUs (AMD EPYC).", "Together these used 4.7 vCPU-minutes."]}}